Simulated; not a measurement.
{"formula": "Ta3O7F", "space_group": "Cmmm", "property": "Bader charges", "method": {"name": "r²SCAN, with Bader's analysis of the density", "program": "our DFT code", "known_error": "In our tests on over 100 crystals, our DFT code's and VASP's mean charges of an element differed by 0.01 e in the median, and by about 0.3 e at most, in perchlorates, where our DFT code's match a calculation with all the electrons."}, "notes": ["Sites are numbered by element in the order of the structure's list, and are given only where an element's atoms differ by 0.05 e or more.", "A Bader charge is not an oxidation state: in a salt it's usually smaller, and in an alloy it also counts how the atoms share the space.", "Our own script averages the atoms' charges, and gives any maximum of the density on a bond between two like atoms of a non-metal or metalloid to those atoms.", "The values leave out spin–orbit coupling.", "The remaining notes are on the crystal's structure and ground state.", "The gap in r²SCAN is typically 20 to 30% too narrow, by our tests."], "caution": "The crystal's structure or ground state is in some doubt; see the notes after the results.", "values": {"mean_charges_e": {"Ta": 3.08, "O": -1.22, "F": -0.73}, "charges_of_unlike_sites_e": {"O1": -1.17, "O2": -1.2, "O3": -1.24}, "mean_basin_volumes_Å3": {"Ta": 8.9, "O": 13.5, "F": 12.6}}, "structure": {"cell": {"a": 6.625, "b": 10.353, "c": 3.901}, "sites": [["Ta", "2a", 0, 0, 0], ["Ta", "4i", 0, 0.3162, 0], ["O", "2b", 0.5, 0, 0], ["O", "4j", 0, 0.2998, 0.5], ["O", "8p", 0.1898, 0.1415, 0], ["F", "2d", 0, 0, 0.5]], "relaxed_in": "r²SCAN", "starting_structure": "a calculated one from the Alexandria database"}, "ground_state": {"method": "r²SCAN", "program": "our DFT code", "energy_above_hull_meV_per_atom": 62, "magnetic_order": "none"}, "notes_on_the_results": {"notes": ["The remaining notes are on the crystal's structure and ground state.", "The crystal lies 62 meV per atom above another structure of this formula, one from the Materials Project in space group Cmmm too but with its atoms arranged differently."]}, "run_times": {"this_property": ["Our DFT code, r²SCAN single point with Bader charges (11 atoms, 288 k-points): 20 s on 4 vCPUs (AMD EPYC)."]}}